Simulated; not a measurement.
{"formula": "Sb2SeBr", "space_group": "R-3m", "property": "refractive index and optical absorption", "method": {"name": "r²SCAN+rVV10 by independent particles, moved to HSE06's gap, without excitons, local fields, phonons or spin–orbit coupling", "program": "dft"}, "notes": ["Coordinates of k are in the reciprocal axes of the conventional cell.", "The remaining notes are on the crystal's structure and ground state.", "With spin–orbit coupling a gap in r²SCAN+rVV10 is usually too narrow, so it needn't be nearer the real one than the gap without."], "caution": "Some of these results are doubtful; see the notes after them.", "structure": {"cell": {"a": 4.064, "c": 52.358}, "sites": [["Sb", "6c", 0, 0, 0.0562], ["Sb", "6c", 0, 0, 0.1821], ["Se", "6c", 0, 0, 0.3058], ["Br", "6c", 0, 0, 0.4256]], "relaxed_in": "r²SCAN+rVV10", "starting_structure": "a calculated one, made by putting other elements into a structure from the Materials Project or the Crystallography Open Database and relaxing it with the learned potential PET-OMat"}, "values": {"refractive_index_at_589_nm": null, "onset_of_direct_absorption_at_1_per_μm_eV": null}, "ground_state": {"method": "r²SCAN+rVV10", "program": "dft", "energy_above_hull_meV_per_atom": 53, "magnetic_order": "none"}, "notes_on_the_results": {"notes": ["The unshifted direct gap is under 0.15 eV. The dipoles grow as one over that gap, and a shift doesn't shrink them, so the absorption near the edge can be far too high. So none of the figures in these notes is given as a value.", "Optical spectrum by independent particles, in the DFT code with r²SCAN+rVV10, without excitons, local fields, phonons or spin–orbit coupling. Every transition is moved up by 0.09 eV, which makes the least direct gap 0.21 eV, as in HSE06. That is also its band gap.", "The transition across r²SCAN+rVV10's least direct gap, at the zone-boundary point k = (0, 0, 1.5), is weak: its Kane energy 2|p|²/m is 0.48 eV, as a mean over polarisations (0.72 across c and 0.00 along c). That is summed over the 2 transitions within about 0.03 eV of the lowest. The first one at that point whose mean Kane energy is 1 eV or more lies 1.25 eV higher.", "Averaged over polarisations, absorption reaches 1 per μm (10⁴ cm⁻¹) at 0.50 eV, which is 0.28 eV above the band gap of 0.21 eV, and 10 per μm at 0.94 eV. At 589 nm (2.10 eV) it is 17 per μm.", "Some polarisation reaches 1 per μm at 0.29 eV, and each has done so by 0.45 eV. But they don't all reach it at once until 0.62 eV, so no spread is given. By axis, it is first reached at 0.29 eV across c and 0.45 eV along c.", "Up to 7 eV, the mean ε₂, smoothed by 0.1 eV, has peaks of 6.0 at 0.9 eV and 18 at 4.0 eV.", "With the ions held, the mean permittivity is 15.68 in the static limit, for a long-wave index of 3.96 and a birefringence of 0.308. At 589 nm the mean refractive index is 3.96 (4.25 across c and 3.31 along c), with a birefringence of 0.938. That photon's energy lies above the direct gap, so the index there is the real part of a complex one, and can change fast with the wavelength. The mean index rises by 0.1528 from 656 to 486 nm, for an Abbe number of 19.4, which doesn't count, since the crystal absorbs at or near those wavelengths.", "Sunlight (AM1.5G) offers 69.0 mA/cm² above the band gap of 0.21 eV, of which a film 500 nm thick on a mirror, with no reflection at its front, absorbs 66.5. With only the radiative loss of a perfect absorber with that gap, the film's efficiency would be 1.7%.", "Local fields would lower the index and the absorption most for light polarised perpendicular to its layers. If p, d or f levels of Sb form a band edge, spin–orbit coupling mixes them, which can brighten a weak or forbidden transition, though not one that parity forbids, and can shrink the spread between polarisations.", "The remaining notes are on the crystal's structure and ground state.", "In r²SCAN+rVV10, a gap as narrow as this crystal's is often half the real one, or less."], "on_the_method": {"known_error": "Our tests don't cover a spectrum that fails its checks."}}, "run_times": {"this_property": ["HSE06 single point with band energies, 2 runs (8 atoms, 100 k-points): 39 s (bands at 3 k-points) and 49 s (bands at 1 k-point) on 16 vCPUs (Intel Xeon).", "r²SCAN+rVV10 single point with independent-particle optics (8 atoms, 169 k-points, 97 bands, k·p interpolation between the k-points): 34 s on 4 vCPUs (Intel Xeon).", "r²SCAN+rVV10 single point with independent-particle optics (8 atoms, 169 k-points, 1 k-point for the optics, 12 empty bands): 27 s on 4 vCPUs (Intel Xeon).", "Together these used 28 vCPU-minutes."]}}